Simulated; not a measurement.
{"material": "amorphous Si₀.₉Ho₀.₁O₁.₉₅ on Si", "family": "amorphous insulators on silicon, germanium and other cubic channels", "design": {"channel": "Si", "host": "Si", "guest": "Ho", "share": 0.1, "nitrogen": 0}, "what": "one cell of amorphous Si₀.₉Ho₀.₁O₁.₉₅", "formula": "Ho4O76Si35", "method": "Quenched from the melt with the learned potential PET-MAD, which also gave the vibrations, and relaxed with its cell in r²SCAN (our DFT code). The gap with vibrations is from one snapshot, so its difference from the gap at rest is noisy. A gap is at Γ. It passes over one filled level for every 20 anions, and up to as many empty ones that are spread over fewer than ten atoms. The optical permittivity is from r²SCAN in VASP.", "check_against_measurements": {"summary": "This method failed its check, against internal photoemission from one group on 12 channels and photoemission from seven groups on silicon. Between channels, a change in the insulator's conduction edge over the channel's valence edge was 0.68 eV off (root mean square), where 0.5 was allowed and predicting no change gives 0.70. A change of insulator was 0.69 eV off for electrons, against 0.64, and 0.87 for holes, against 0.92. Without silica, both were about twice as far off as predicting no change. Against internal photoemission, the conduction edges of insulators other than silica lay 0.5 eV too low on silicon, on average, and 0.5 eV too high on germanium. Barriers for holes were 0.7 eV too high on average, and Al₂O₃'s and HfO₂'s on silicon 0.9 to 2.3 eV too high. Nine of the alloy channels weren't compared, SiGe among them. The channel's gap, which the barrier for electrons subtracts, is unchecked, as are the density, the permittivity and the bonds.", "properties": {}}, "known_limit": "Where our DFT code holds a lanthanide's 4f shell in the core, it uses pslibrary's PAW files with an added f projector. That projector was set by agreement with VASP, so a repeat in VASP isn't wholly independent.", "caveats": ["The learned potential treated Ho as Y. DFT has Ho with its 4f shell in the core, so the edges leave out any 4f levels.", "By our own rule, a cell is partly crystallised if its cations' strongest Bragg peak is over half a perfect crystal's. Glassy ones have 0.15 to 0.4 of it, and some lie between.", "The hybrid's gaps of these glasses can miss those of real films by about 2 eV either way. Silica's is 9.9 eV against a measured 8.9 (Afanas'ev and Stesmans, 2000)."], "quench_ps": 13.8, "partly_crystallised": false, "density_g_cm3": 2.864, "optical_permittivity_zz": 2.284, "gap_ev": {"r2scan": 5.418, "hse06": 6.513, "dielectric_dependent_pbe0": 9.176, "dielectric_dependent_pbe0_with_vibrations": 8.958}, "cations": {"Ho": {"anions_around": 7.0, "median_bond_angstrom": 2.345}, "Si": {"anions_around": 4.0, "median_bond_angstrom": 1.617}}, "largest_force_left_ev_angstrom": 0.02, "structure_from_learned_potential": {"lattice_angstrom": [[11.894, 0.0, 0.0], [0.0, 11.894, 0.0], [0.0, 0.0, 11.894]], "sites_fractional": [["Si", 0.5256, 0.3836, 0.4178], ["Si", 0.9715, 0.1454, 0.0344], ["Si", 0.0057, 0.3987, 0.9811], ["Ho", 0.9073, 0.2026, 0.6009], ["Si", 0.4188, 0.7967, 0.7321], ["O", 0.2976, 0.1447, 0.4649], ["O", 0.7591, 0.1698, 0.2846], ["O", 0.681, 0.9797, 0.1236], ["Si", 0.8331, 0.6998, 0.0678], ["O", 0.1341, 0.8144, 0.9292], ["O", 0.7363, 0.6753, 0.408], ["O", 0.1595, 0.4201, 0.7206], ["Si", 0.4823, 0.4529, 0.1705], ["O", 0.048, 0.1428, 0.1476], ["O", 0.6264, 0.1719, 0.036], ["O", 0.4005, 0.157, 0.0188], ["O", 0.1676, 0.062, 0.314], ["O", 0.2915, 0.7292, 0.0526], ["O", 0.0345, 0.439, 0.4718], ["Ho", 0.1661, 0.5574, 0.5566], ["O", 0.9595, 0.7492, 0.7919], ["Si", 0.9128, 0.6631, 0.695], ["Ho", 0.684, 0.6006, 0.5608], ["Si", 0.7593, 0.3008, 0.3139], ["O", 0.0207, 0.0664, 0.9346], ["O", 0.3165, 0.5248, 0.8298], ["Si", 0.1692, 0.2877, 0.6761], ["O", 0.9525, 0.7016, 0.0003], ["O", 0.9171, 0.4538, 0.8943], ["Si", 0.8852, 0.4788, 0.1907], ["O", 0.2755, 0.9201, 0.4458], ["Si", 0.0613, 0.9424, 0.6154], ["Si", 0.8055, 0.8728, 0.5996], ["O", 0.8215, 0.5682, 0.7403], ["O", 0.338, 0.8062, 0.8408], ["O", 0.4578, 0.4405, 0.3077], ["O", 0.718, 0.8784, 0.4967], ["Si", 0.7409, 0.8971, 0.2128], ["O", 0.0157, 0.6136, 0.6288], ["Si", 0.391, 0.666, 0.1231], ["O", 0.2407, 0.4203, 0.4482], ["Si", 0.8384, 0.4362, 0.782], ["O", 0.8442, 0.1165, 0.0657], ["Si", 0.5825, 0.4197, 0.8472], ["Si", 0.409, 0.5503, 0.728], ["O", 0.729, 0.0164, 0.9103], ["O", 0.9314, 0.926, 0.5828], ["O", 0.4604, 0.2874, 0.4908], ["O", 0.5217, 0.3113, 0.9029], ["Si", 0.9035, 0.4537, 0.4335], ["Si", 0.2495, 0.8127, 0.525], ["O", 0.6422, 0.8398, 0.2873], ["O", 0.6249, 0.0914, 0.7344], ["O", 0.6386, 0.3335, 0.3638], ["O", 0.4913, 0.3268, 0.122], ["O", 0.1122, 0.0394, 0.532], ["Si", 0.8299, 0.0823, 0.3645], ["O", 0.9882, 0.4451, 0.1076], ["O", 0.3078, 0.9481, 0.9998], ["O", 0.0845, 0.9867, 0.742], ["O", 0.8216, 0.8112, 0.1436], ["O", 0.1301, 0.8289, 0.5902], ["O", 0.5103, 0.4576, 0.7363], ["O", 0.9269, 0.5127, 0.3139], ["O", 0.7962, 0.3752, 0.2052], ["O", 0.3971, 0.6907, 0.2538], ["O", 0.5449, 0.7376, 0.4733], ["O", 0.1085, 0.2752, 0.324], ["Si", 0.7453, 0.0407, 0.7769], ["Si", 0.7192, 0.0724, 0.033], ["Si", 0.5037, 0.0339, 0.724], ["O", 0.2277, 0.1086, 0.879], ["O", 0.8226, 0.7372, 0.6213], ["O", 0.1136, 0.6097, 0.855], ["O", 0.3441, 0.555, 0.611], ["O", 0.9807, 0.2677, 0.9807], ["O", 0.0901, 0.2054, 0.7525], ["Si", 0.6042, 0.6097, 0.0325], ["Si", 0.0694, 0.1498, 0.2806], ["Si", 0.659, 0.7842, 0.4112], ["Si", 0.2147, 0.0408, 0.439], ["O", 0.4446, 0.0965, 0.6179], ["O", 0.1073, 0.2685, 0.5535], ["O", 0.1369, 0.4159, 0.941], ["O", 0.9623, 0.1187, 0.3552], ["O", 0.8571, 0.324, 0.4107], ["O", 0.7167, 0.6797, 0.9978], ["O", 0.5465, 0.4944, 0.4912], ["O", 0.4761, 0.6721, 0.7408], ["O", 0.3811, 0.5259, 0.1135], ["O", 0.4313, 0.0515, 0.8366], ["O", 0.5975, 0.5253, 0.1437], ["Si", 0.184, 0.4943, 0.8405], ["Si", 0.2689, 0.8233, 0.9572], ["Ho", 0.4168, 0.6213, 0.4172], ["Si", 0.0408, 0.7197, 0.8971], ["O", 0.3431, 0.8034, 0.6208], ["O", 0.8216, 0.9629, 0.3006], ["O", 0.8217, 0.5035, 0.522], ["O", 0.7563, 0.9195, 0.7155], ["O", 0.8917, 0.3554, 0.6912], ["O", 0.5772, 0.5269, 0.9288], ["O", 0.8291, 0.5894, 0.1438], ["Si", 0.5103, 0.2398, 0.0191], ["Si", 0.3425, 0.0648, 0.9368], ["O", 0.7995, 0.1017, 0.4931], ["O", 0.5096, 0.8967, 0.716], ["Si", 0.1033, 0.0896, 0.8294], ["O", 0.8478, 0.12, 0.7456], ["Si", 0.3802, 0.2, 0.558], ["Si", 0.132, 0.3454, 0.4371], ["O", 0.3005, 0.2579, 0.6564], ["O", 0.5046, 0.7001, 0.0514], ["O", 0.7113, 0.3934, 0.814], ["O", 0.2444, 0.696, 0.4581]]}, "structure_after_r2scan": {"lattice_angstrom": [[11.774, -0.33, 0.337], [-0.33, 12.069, -0.05], [0.337, -0.05, 11.684]], "sites_fractional": [["Si", 0.5208, 0.3841, 0.4079], ["Si", 0.9669, 0.1547, 0.0519], ["Si", 0.0093, 0.4052, 0.9957], ["Ho", 0.9062, 0.2034, 0.5876], ["Si", 0.4311, 0.7966, 0.7173], ["O", 0.3046, 0.1339, 0.4666], ["O", 0.7687, 0.178, 0.2869], ["O", 0.6808, 0.9875, 0.1292], ["Si", 0.8397, 0.7058, 0.0698], ["O", 0.1477, 0.8037, 0.9178], ["O", 0.7342, 0.6703, 0.4091], ["O", 0.1663, 0.418, 0.7199], ["Si", 0.4738, 0.4489, 0.1636], ["O", 0.0252, 0.1227, 0.1687], ["O", 0.612, 0.1706, 0.0337], ["O", 0.3875, 0.1541, 0.0133], ["O", 0.1628, 0.0634, 0.3193], ["O", 0.2941, 0.7201, 0.0494], ["O", 0.0276, 0.4322, 0.482], ["Ho", 0.1582, 0.5581, 0.5666], ["O", 0.9704, 0.7517, 0.7799], ["Si", 0.9106, 0.6621, 0.6911], ["Ho", 0.6664, 0.5991, 0.5625], ["Si", 0.761, 0.3078, 0.3135], ["O", 0.0104, 0.0798, 0.945], ["O", 0.3247, 0.533, 0.8304], ["Si", 0.1737, 0.2863, 0.6768], ["O", 0.9585, 0.6964, 0.9924], ["O", 0.9134, 0.4198, 0.9051], ["Si", 0.8883, 0.5019, 0.2036], ["O", 0.2699, 0.916, 0.4396], ["Si", 0.0546, 0.9364, 0.6233], ["Si", 0.7989, 0.8592, 0.6076], ["O", 0.8492, 0.5605, 0.7643], ["O", 0.3609, 0.7969, 0.8396], ["O", 0.4489, 0.4356, 0.3033], ["O", 0.7161, 0.8644, 0.5035], ["Si", 0.7457, 0.905, 0.2083], ["O", 0.0013, 0.6279, 0.5952], ["Si", 0.389, 0.6583, 0.1193], ["O", 0.2364, 0.4409, 0.4383], ["Si", 0.8476, 0.4266, 0.7847], ["O", 0.831, 0.1463, 0.0628], ["Si", 0.5827, 0.4194, 0.8367], ["Si", 0.4164, 0.5538, 0.7193], ["O", 0.7279, 0.024, 0.9117], ["O", 0.9292, 0.9073, 0.58], ["O", 0.4578, 0.2878, 0.4861], ["O", 0.5163, 0.3102, 0.8939], ["Si", 0.8975, 0.4592, 0.4506], ["Si", 0.2483, 0.8119, 0.5267], ["O", 0.6512, 0.8339, 0.2865], ["O", 0.6356, 0.0936, 0.7304], ["O", 0.6324, 0.3341, 0.3488], ["O", 0.4793, 0.3243, 0.1159], ["O", 0.1104, 0.0354, 0.54], ["Si", 0.8223, 0.0891, 0.3715], ["O", 0.9909, 0.4795, 0.1098], ["O", 0.3104, 0.9391, 0.9996], ["O", 0.0642, 0.9843, 0.7517], ["O", 0.8274, 0.8275, 0.1275], ["O", 0.1323, 0.8318, 0.6037], ["O", 0.5159, 0.4632, 0.7259], ["O", 0.9282, 0.5239, 0.3313], ["O", 0.8049, 0.3889, 0.2083], ["O", 0.3904, 0.6819, 0.2523], ["O", 0.5363, 0.7275, 0.4676], ["O", 0.1127, 0.2767, 0.3232], ["Si", 0.7499, 0.041, 0.775], ["Si", 0.7113, 0.0828, 0.0343], ["Si", 0.5121, 0.0355, 0.7152], ["O", 0.2239, 0.0883, 0.8748], ["O", 0.8032, 0.7264, 0.6413], ["O", 0.1145, 0.6078, 0.8243], ["O", 0.3429, 0.5553, 0.6093], ["O", 0.0129, 0.279, 0.0304], ["O", 0.0958, 0.2049, 0.7613], ["Si", 0.6073, 0.6057, 0.0268], ["Si", 0.0664, 0.1486, 0.2946], ["Si", 0.6582, 0.7756, 0.4103], ["Si", 0.2136, 0.035, 0.4403], ["O", 0.4553, 0.1014, 0.6146], ["O", 0.1173, 0.2709, 0.5516], ["O", 0.1402, 0.4344, 0.9463], ["O", 0.9589, 0.129, 0.3866], ["O", 0.8461, 0.332, 0.4189], ["O", 0.7282, 0.6719, 0.9991], ["O", 0.5398, 0.4944, 0.4813], ["O", 0.4914, 0.6755, 0.7164], ["O", 0.3768, 0.5195, 0.1085], ["O", 0.434, 0.0445, 0.8312], ["O", 0.5949, 0.5206, 0.1371], ["Si", 0.1896, 0.4994, 0.8354], ["Si", 0.2798, 0.8137, 0.9539], ["Ho", 0.4049, 0.6088, 0.4143], ["Si", 0.0474, 0.7162, 0.8821], ["O", 0.3445, 0.8053, 0.6176], ["O", 0.8235, 0.9755, 0.2972], ["O", 0.8067, 0.503, 0.5405], ["O", 0.7532, 0.9162, 0.7235], ["O", 0.9036, 0.3526, 0.6866], ["O", 0.5812, 0.5268, 0.9184], ["O", 0.8336, 0.6133, 0.1679], ["Si", 0.5005, 0.2378, 0.012], ["Si", 0.338, 0.0555, 0.9322], ["O", 0.7769, 0.1026, 0.5007], ["O", 0.5196, 0.902, 0.6957], ["Si", 0.0963, 0.0882, 0.8334], ["O", 0.8607, 0.1149, 0.7364], ["Si", 0.384, 0.1944, 0.5584], ["Si", 0.1318, 0.353, 0.4356], ["O", 0.3045, 0.2538, 0.659], ["O", 0.5097, 0.6934, 0.0472], ["O", 0.7115, 0.3896, 0.8028], ["O", 0.2403, 0.693, 0.4644]]}, "run_times": ["r²SCAN and HSE06 on the channel's crystal in our DFT code (8 atoms): 26 s on 16 vCPUs (Intel Xeon).", "melt, quench and vibrations of the glass with PET-MAD, 6 runs (115 atoms): 1,109 to 2,383 s each on 4 vCPUs (AMD EPYC, Intel Xeon).", "r²SCAN relaxation of the glass in our DFT code, 6 runs (115 atoms): 134 to 605 s each on 16 vCPUs (AMD EPYC, Intel Xeon).", "levels of the glass in our DFT code, once with HSE06 and twice with dielectric-dependent PBE0, 6 runs (115 atoms): 195 to 886 s each on 16 vCPUs (AMD EPYC, Intel Xeon).", "melt and quench of the insulator on the channel with PET-MAD, 10 runs (228 atoms): 553 to 1,497 s each on 16 vCPUs (AMD EPYC, Intel Xeon).", "r²SCAN relaxation of the stack in our DFT code, 10 runs (228 atoms): 93 to 312 s each on 16 vCPUs (AMD EPYC, Intel Xeon)."]}